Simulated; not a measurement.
{"formula": "Cs3Y2PuTe6", "space_group": "C2/m", "property": "orbital make-up of the electronic states", "method": {"name": "r²SCAN+rVV10, with Löwdin's projections of the states", "program": "our DFT code", "known_error": "In our tests on 61 crystals, our DFT code and VASP agreed within 0.05 eV on a centre and 1 point on a share nine times in ten, but another choice of orbitals often changes a share by 10 to 60% of itself, and typically moves a centre by 0.1 eV, or by 0.3 for an early metal's d and 0.7 for a metal's p."}, "notes": ["Our DFT code projects the states on free atoms' orbitals, made orthogonal by Löwdin's method, and our own script averages over energy, so counts and shares are approximate.", "A shell's centre is the mean energy of the middle 80% of its filled states, over all its element's atoms, and its marks are the means around their 10% and 90% points. Its count includes its share of the bonds, so a formally empty shell has one too.", "Energies are from the valence-band top, and states are counted down to −12 eV, or −17 for Cs 5p, Y 4d, Pu 6d, Te 5s and Te 5p. A shell may have gaps between its marks, so its centre is a mean and needn't be a level. Weight in a distant band can pull a mark far out, and the centre too.", "In reality the 5f states of Pu are much changed by spin–orbit coupling and by correlation, which are left out, so their figures are only a rough guide.", "The shares of the highest filled and the lowest empty state are means over any states that are degenerate with them. Those within 0.3 eV can differ, since a flatter band nearby can outweigh that state.", "The rest of the states lies in shells that aren't named, such as most elements' outer s, or in no orbital, as between the atoms. Most metals' empty p shells aren't projected on, so their neighbours' counts and shares take in part of that weight.", "The empty d shell of Cs isn't projected on, so the other atoms' shares take in part of that weight.", "The d shells of Y and Pu are wide enough to take in part of the neighbours' states, so their weight in the filled states can be too high.", "These states are calculated without spin–orbit coupling, which would split Cs 5p and Te 5p.", "The remaining notes are on the crystal's structure and ground state.", "A partly filled 5f shell has several states in r²SCAN, and a calculation can end in one that is up to 0.1 eV per atom above the lowest, with another gap and another ranking of the magnetic orders.", "With moments on an open 5f shell, the gap in r²SCAN+rVV10 was typically one to two thirds of HSE06's in our tests, both without spin–orbit coupling, which may narrow them.", "r²SCAN+rVV10 can choose the wrong magnetic order, or give one to a crystal that really has none."], "caution": "The crystal's structure or ground state is in some doubt; see the notes after the results.", "values": {"filled_shells": {"Cs 5p": {"electrons_per_atom": 6.0, "centre_eV": -9.03, "lower_mark_eV": -9.5, "upper_mark_eV": -8.8}, "Y 4d": {"electrons_per_atom": 1.8, "centre_eV": null, "lower_mark_eV": null, "upper_mark_eV": -1.4}, "Pu 6d": {"electrons_per_atom": 2.1, "centre_eV": null, "lower_mark_eV": null, "upper_mark_eV": -1.5}, "Pu 5f": {"electrons_per_atom": 5.3, "centre_eV": -0.75, "lower_mark_eV": -1.7, "upper_mark_eV": -0.2}, "Te 5s": {"electrons_per_atom": 1.7, "centre_eV": -10.47, "lower_mark_eV": -10.8, "upper_mark_eV": -9.4}, "Te 5p": {"electrons_per_atom": 4.8, "centre_eV": -1.93, "lower_mark_eV": -3.0, "upper_mark_eV": -1.0}}, "shares_within_0.3_eV_of_the_valence_band_top_percent": {"Pu 5f": 89, "Te 5p": 10, "Y 4d": 1, "the rest": 1}, "shares_within_0.3_eV_of_the_conduction_band_bottom_percent": {"Pu 5f": 86, "Te 5p": 8, "Y 4d": 3, "the rest": 2}, "shares_of_the_highest_filled_state_percent": {"Te 5p": 72, "Pu 5f": 26, "Y 4d": 1, "the rest": 1}, "shares_of_the_lowest_empty_state_percent": {"Pu 5f": 90, "Te 5p": 4, "Y 4d": 4, "the rest": 2}, "other_spins_edge_below_the_valence_band_top_eV": 0.44, "other_spins_edge_above_the_conduction_band_bottom_eV": 0.6, "top_and_bottom_have_opposite_spins": false}, "structure": {"cell": {"a": 7.891, "b": 13.606, "c": 9.22, "beta": 106.54}, "sites": [["Cs", "2a", 0, 0, 0], ["Cs", "4g", 0, 0.3347, 0], ["Y", "4h", 0, 0.1668, 0.5], ["Pu", "2d", 0, 0.5, 0.5], ["Te", "4i", 0.2251, 0, 0.6917], ["Te", "8j", 0.2335, 0.331, 0.6922]], "relaxed_in": "r²SCAN+rVV10", "starting_structure": "a calculated one from the Alexandria database"}, "ground_state": {"method": "r²SCAN+rVV10", "program": "our DFT code", "energy_above_hull_meV_per_atom": 1, "magnetic_order": "ferromagnetic", "kind_of_order_is_decided_in_this_method": false}, "notes_on_the_results": {"notes": ["Part of Y 4d lies far down, among the s bands, which pull its lower mark down to −8.7 eV, and can pull its centre too, which comes out at −2.57 eV, so neither is given as a value.", "Part of Pu 6d lies far down, among the s bands, which pull its lower mark down to −10.5 eV, and can pull its centre too, which comes out at −3.54 eV, so neither is given as a value.", "The highest energy at which Cs 5p holds most of the states is −8.65 eV, and the next band begins 5.00 eV above that.", "The remaining notes are on the crystal's structure and ground state.", "The ground state's moments on plutonium are the spins alone, without the orbital moments that spin–orbit coupling brings. The real moments on plutonium, and their order, may be quite different, or they may vanish.", "The magnetic order is undecided, since the lowest states are too close to rank with confidence.", "The gap depends on the order: in r²SCAN+rVV10 and on the same k-points, another state, with opposed spins and no net moment, has a gap that is 0.15 eV wider."]}, "run_times": {"this_property": ["Our DFT code, r²SCAN+rVV10 single point with density of states (12 atoms, 100 k-points, 567-point k-mesh for the density of states, spin-polarised): 4.8 min on 16 vCPUs (Intel Xeon)."]}}